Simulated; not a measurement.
{"material": "ErPt₃ on GaSb(001)", "family": "metallic compounds on III–V and II–VI semiconductors", "design": {"semiconductor": "GaSb", "face": "(001)", "contact": "ErPt3"}, "name": "ErPt₃ on GaSb(001)", "semiconductor": "GaSb", "semiconductor_face": "(001)", "contact": "ErPt3", "contact_structure": "relaxed from COD 1524324", "contact_space_group": "Pm-3m", "spin": "none, so any magnetic order is left out", "terminating_element": null, "segregated_element": null, "method": "Periodic cells of alternating semiconductor and contact, each with two interfaces and its own orientation of the contact, which takes the strain. The learned potential PET-MAD chose each cell's endings and arrangement. Our DFT code then relaxed all but the semiconductor's middle in r²SCAN (PAW, 480 eV). A barrier joins r²SCAN's Fermi level to the bulk's HSE06 band edges through the electrostatic potential in that middle, with spin–orbit coupling in the valence edge. It and the interface energy are means of the cell's two interfaces. The interface energy is against the bulk semiconductor and the strained contact, whose strain energy is the learned potential's, at the chemical potentials given, and against the pure element for any added atoms. A relaxation has settled once its forces are under 0.12 eV/Å and the next step promises under 0.03 eV, or once they are under 0.35 eV/Å and two steps have gained under 0.03 eV.", "check_against_measurements": {"summary": "This method failed its comparison with measurements on such contacts. Against 47 published barriers of cleanly laid contacts on III–V crystals, nearly all pure metals and two on an antimony-covered face, it was 0.30 eV off (root mean square), and 0.19 eV too low on average. The difference between two contacts on one crystal was 0.22 eV off, which is worse than the 0.17 eV of predicting none, though the difference between two semiconductors under one metal did beat that. These compounds, the ordered alloys and interface energies are unchecked. So these values are this method's, and aren't known to be a real contact's.", "properties": {}}, "known_limit": "Where our DFT code holds a lanthanide's 4f shell in the core, it uses pslibrary's PAW files with an added f projector. That projector was set by agreement with VASP, so a repeat in VASP isn't wholly independent.", "notes": ["the 4f electrons of Er are held in the core, as for a trivalent atom", "every interface is clean and at 0 K; the search lets the outer 3 to 4 Å of each crystal mix, which for a reactive metal can take up most or all of the contact, as that may be only 11 Å thick", "the search is short and can miss the lowest arrangement, and the barriers have no image lowering or band bending", "the k-mesh is shifted to leave out the zone's centre, so states at a band's very edge aren't sampled; a negative barrier means that the Fermi level lies in the band, and its size is rough", "VASP supplied the band edges' small steps from the k-mesh to the true extrema, and the spin–orbit shift", "the learned potential was given Y in place of Er"], "caution": "Some of these results are doubtful; see the notes after them.", "electron_barrier_eV": 0.46, "hole_barrier_eV": 0.08, "hse06_band_gap_eV": 0.54, "interface_energy_J_per_m2": 0.34, "values_are": "means over the cells", "cells_without_a_result": 0, "barrier_standard_error_eV": 0.08, "barrier_standard_error_is": "from the 0.14 eV by which such a contact's cells usually scatter", "chemical_potentials_against_the_elements_eV": {"Ga": -0.23, "Sb": -0.23, "Er": -2.31, "Pt": -0.77}, "cells": [{"contact_face": "(110)", "contact_strains_percent": [6.6, 0.5], "area_angstrom2": 75.2, "formula": "Er15Ga35Pt38Sb32", "electron_barrier_eV": 0.53, "hole_barrier_eV": 0.01, "interface_energy_J_per_m2": 0.44, "rough_electron_barriers_at_the_semiconductors_upper_and_lower_faces_from_the_field_in_its_middle_eV": [0.44, 0.62], "k_mesh": [4, 2, 1], "largest_force_eV_per_angstrom": 0.082, "relaxation_settled": true, "thickest_mixed_layer_angstrom": 2.0, "contact_atoms": 53, "contact_atoms_over_3.6_angstrom_from_the_semiconductors": 26, "structure_from_the_learned_potential": {"lattice_angstrom": [[4.336, 4.336, 0.0], [-8.672, 8.672, 0.0], [-3.351, 4.771, 38.344]], "species": ["Pt", "Er", "Er", "Pt", "Pt", "Er", "Pt", "Pt", "Pt", "Pt", "Pt", "Pt", "Ga", "Er", "Er", "Er", "Pt", "Ga", "Ga", "Pt", "Sb", "Sb", "Sb", "Sb", "Ga", "Ga", "Ga", "Ga", "Sb", "Sb", "Sb", "Sb", "Ga", "Ga", "Ga", "Ga", "Sb", "Sb", "Sb", "Sb", "Ga", "Ga", "Ga", "Ga", "Sb", "Sb", "Sb", "Sb", "Ga", "Ga", "Ga", "Ga", "Sb", "Sb", "Sb", "Sb", "Ga", "Ga", "Ga", "Ga", "Sb", "Sb", "Sb", "Sb", "Ga", "Ga", "Ga", "Ga", "Sb", "Sb", "Sb", "Sb", "Ga", "Ga", "Ga", "Ga", "Sb", "Sb", "Sb", "Sb", "Ga", "Pt", "Pt", "Ga", "Ga", "Er", "Er", "Ga", "Er", "Pt", "Pt", "Pt", "Pt", "Pt", "Pt", "Pt", "Er", "Pt", "Er", "Pt", "Pt", "Er", "Pt", "Pt", "Pt", "Pt", "Pt", "Pt", "Er", "Er", "Er", "Pt", "Pt", "Pt", "Pt", "Pt", "Pt", "Pt", "Pt", "Pt"], "cartesian_positions_angstrom": [[-3.56, 3.612, -15.468], [-1.374, 5.769, -15.43], [-4.238, 8.637, -15.328], [-6.407, 6.52, -15.347], [-0.631, 0.706, -15.336], [1.526, 2.868, -15.236], [1.266, 5.546, -14.105], [-1.618, 8.406, -14.083], [-1.191, 3.145, -14.048], [-6.827, 8.943, -13.922], [-3.948, 5.965, -13.945], [-4.466, 11.294, -13.878], [-4.827, 9.324, -12.377], [-0.592, 0.817, -12.41], [-6.334, 6.498, -12.412], [0.491, 7.653, -12.392], [-1.651, 5.409, -12.383], [0.446, 4.035, -12.386], [-2.961, 7.515, -12.161], [2.031, 2.22, -11.751], [-6.538, 8.736, -10.073], [-2.014, 4.182, -10.055], [2.114, 4.169, -9.937], [-2.215, 8.937, -9.952], [-4.276, 4.356, -8.555], [-4.388, 8.712, -8.443], [-8.663, 8.655, -8.448], [-0.0, 4.321, -8.38], [-0.012, 2.142, -6.881], [0.011, 6.54, -6.923], [-4.338, 6.51, -6.931], [-4.332, 10.85, -6.877], [-6.504, 6.504, -5.366], [2.168, 2.168, -5.366], [-2.168, 2.168, -5.366], [-2.168, 6.504, -5.366], [-6.504, 8.672, -3.833], [2.168, 4.336, -3.833], [-2.168, 4.336, -3.833], [-2.168, 8.672, -3.833], [-4.336, 4.336, -2.3], [-4.336, 8.672, -2.3], [0.0, 0.0, -2.3], [0.0, 4.336, -2.3], [-4.336, 6.504, -0.766], [-4.336, 10.84, -0.766], [0.0, 2.168, -0.766], [0.0, 6.504, -0.766], [-2.168, 2.168, 0.766], [-2.168, 6.504, 0.766], [-6.504, 6.504, 0.766], [2.168, 2.168, 0.766], [-2.168, 4.336, 2.3], [-2.168, 8.672, 2.3], [-6.504, 8.672, 2.3], [2.168, 4.336, 2.3], [0.0, 0.0, 3.833], [0.0, 4.336, 3.833], [-4.336, 4.336, 3.833], [-4.336, 8.672, 3.833], [0.0, 2.168, 5.366], [0.0, 6.504, 5.366], [-4.336, 6.504, 5.366], [-4.336, 10.84, 5.366], [-6.5, 6.463, 6.831], [2.162, 2.156, 6.892], [-2.169, 2.235, 6.925], [-2.163, 6.449, 6.984], [-6.568, 8.602, 8.345], [2.131, 4.36, 8.368], [-2.125, 8.71, 8.425], [-2.16, 4.3, 8.65], [-4.394, 8.736, 9.815], [4.283, 4.379, 9.897], [0.134, 4.253, 10.13], [-4.411, 4.403, 10.211], [-4.943, 10.861, 11.365], [-3.97, 6.783, 11.498], [0.476, 2.001, 11.546], [0.803, 6.167, 11.94], [-2.225, 10.192, 12.052], [-1.379, 7.83, 12.201], [-3.971, 10.762, 13.868], [2.583, 3.257, 14.01], [-2.856, 8.51, 14.15], [-6.592, 8.674, 14.198], [-1.154, 2.551, 14.229], [-0.908, 6.591, 14.258], [-4.044, 5.358, 14.323], [0.866, 4.837, 14.382], [3.77, 4.524, 15.785], [-2.084, 10.322, 15.786], [1.279, 2.22, 15.842], [-1.61, 4.942, 15.904], [-4.437, 7.852, 15.859], [0.783, 7.363, 15.921], [-4.711, 10.552, 17.083], [-6.862, 8.443, 17.16], [-1.839, 7.639, 17.196], [-4.029, 5.453, 17.251], [-1.118, 2.55, 17.274], [1.07, 4.773, 17.294], [0.651, 7.264, 18.752], [-2.209, 10.172, 18.614], [3.593, 4.37, 18.641], [-1.468, 5.13, 18.72], [-4.34, 8.041, 18.651], [1.456, 2.259, 18.676], [-4.007, 5.481, 20.12], [-6.877, 8.369, 20.048], [-1.121, 2.592, 20.123], [-1.835, 7.637, 20.132], [-4.715, 10.544, 20.016], [1.044, 4.764, 20.16], [-1.459, 5.146, 21.576], [-4.32, 8.031, 21.484], [1.423, 2.245, 21.516], [0.677, 7.29, 21.604], [-2.23, 10.132, 21.456], [3.562, 4.371, 21.463]]}, "structure_relaxed_in_r2scan": {"lattice_angstrom": [[4.336, 4.336, 0.0], [-8.672, 8.672, 0.0], [-3.364, 4.808, 38.212]], "species": ["Pt", "Er", "Er", "Pt", "Pt", "Er", "Pt", "Pt", "Pt", "Pt", "Pt", "Pt", "Ga", "Er", "Er", "Er", "Pt", "Ga", "Ga", "Pt", "Sb", "Sb", "Sb", "Sb", "Ga", "Ga", "Ga", "Ga", "Sb", "Sb", "Sb", "Sb", "Ga", "Ga", "Ga", "Ga", "Sb", "Sb", "Sb", "Sb", "Ga", "Ga", "Ga", "Ga", "Sb", "Sb", "Sb", "Sb", "Ga", "Ga", "Ga", "Ga", "Sb", "Sb", "Sb", "Sb", "Ga", "Ga", "Ga", "Ga", "Sb", "Sb", "Sb", "Sb", "Ga", "Ga", "Ga", "Ga", "Sb", "Sb", "Sb", "Sb", "Ga", "Ga", "Ga", "Ga", "Sb", "Sb", "Sb", "Sb", "Ga", "Pt", "Pt", "Ga", "Ga", "Er", "Er", "Ga", "Er", "Pt", "Pt", "Pt", "Pt", "Pt", "Pt", "Pt", "Er", "Pt", "Er", "Pt", "Pt", "Er", "Pt", "Pt", "Pt", "Pt", "Pt", "Pt", "Er", "Er", "Er", "Pt", "Pt", "Pt", "Pt", "Pt", "Pt", "Pt", "Pt", "Pt"], "cartesian_positions_angstrom": [[-3.542, 3.596, -15.422], [-1.376, 5.748, -15.409], [-4.23, 8.615, -15.333], [-6.397, 6.458, -15.298], [-0.664, 0.666, -15.298], [1.529, 2.834, -15.271], [1.212, 5.5, -14.005], [-1.623, 8.343, -13.981], [-1.155, 3.112, -14.003], [-6.826, 8.914, -13.9], [-3.928, 6.023, -13.891], [-4.493, 11.237, -13.878], [-4.825, 9.293, -12.398], [-0.6, 0.754, -12.469], [-6.351, 6.49, -12.462], [0.699, 7.815, -12.511], [-1.385, 5.634, -12.479], [0.44, 3.926, -12.321], [-2.966, 7.505, -12.054], [1.981, 2.087, -11.714], [-6.536, 8.622, -10.02], [-2.026, 4.25, -10.087], [2.145, 4.107, -9.95], [-2.226, 9.004, -9.902], [-4.248, 4.389, -8.549], [-4.396, 8.724, -8.41], [-8.663, 8.637, -8.417], [0.004, 4.346, -8.408], [-0.017, 2.156, -6.901], [0.014, 6.556, -6.939], [-4.337, 6.517, -6.917], [-4.343, 10.843, -6.849], [-6.504, 6.504, -5.366], [2.168, 2.168, -5.366], [-2.168, 2.168, -5.366], [-2.168, 6.504, -5.366], [-6.504, 8.672, -3.833], [2.168, 4.336, -3.833], [-2.168, 4.336, -3.833], [-2.168, 8.672, -3.833], [-4.336, 4.336, -2.3], [-4.336, 8.672, -2.3], [0.0, 0.0, -2.3], [0.0, 4.336, -2.3], [-4.336, 6.504, -0.766], [-4.336, 10.84, -0.766], [0.0, 2.168, -0.766], [0.0, 6.504, -0.766], [-2.168, 2.168, 0.766], [-2.168, 6.504, 0.766], [-6.504, 6.504, 0.766], [2.168, 2.168, 0.766], [-2.168, 4.336, 2.3], [-2.168, 8.672, 2.3], [-6.504, 8.672, 2.3], [2.168, 4.336, 2.3], [0.0, 0.0, 3.833], [0.0, 4.336, 3.833], [-4.336, 4.336, 3.833], [-4.336, 8.672, 3.833], [0.0, 2.168, 5.366], [0.0, 6.504, 5.366], [-4.336, 6.504, 5.366], [-4.336, 10.84, 5.366], [-6.503, 6.444, 6.822], [2.159, 2.146, 6.896], [-2.165, 2.251, 6.924], [-2.17, 6.452, 6.975], [-6.566, 8.573, 8.351], [2.134, 4.362, 8.361], [-2.137, 8.708, 8.42], [-2.155, 4.317, 8.661], [-4.397, 8.727, 9.823], [4.273, 4.34, 9.899], [0.147, 4.308, 10.145], [-4.411, 4.458, 10.178], [-5.114, 10.816, 11.387], [-3.971, 6.81, 11.56], [0.518, 1.993, 11.53], [0.918, 6.19, 11.963], [-2.126, 10.186, 12.161], [-1.214, 7.856, 12.212], [-3.971, 10.652, 13.815], [2.676, 3.255, 14.057], [-2.78, 8.424, 14.122], [-6.686, 8.629, 14.322], [-1.112, 2.578, 14.31], [-0.856, 6.55, 14.243], [-4.036, 5.375, 14.401], [0.944, 4.834, 14.44], [3.738, 4.558, 15.825], [-2.094, 10.3, 15.762], [1.306, 2.246, 15.837], [-1.606, 4.952, 15.886], [-4.414, 7.911, 15.811], [0.799, 7.354, 15.906], [-4.699, 10.57, 17.129], [-6.856, 8.447, 17.147], [-1.83, 7.654, 17.229], [-4.026, 5.479, 17.224], [-1.106, 2.58, 17.282], [1.061, 4.785, 17.316], [0.663, 7.303, 18.699], [-2.204, 10.192, 18.572], [3.592, 4.379, 18.619], [-1.477, 5.155, 18.678], [-4.346, 8.049, 18.6], [1.467, 2.261, 18.639], [-4.014, 5.503, 20.065], [-6.874, 8.381, 20.0], [-1.114, 2.605, 20.078], [-1.838, 7.661, 20.07], [-4.713, 10.553, 19.972], [1.046, 4.777, 20.11], [-1.48, 5.136, 21.515], [-4.326, 8.036, 21.433], [1.412, 2.258, 21.462], [0.678, 7.296, 21.521], [-2.222, 10.15, 21.424], [3.581, 4.401, 21.424]]}}, {"contact_face": "(210)", "contact_strains_percent": [6.6, -4.6], "area_angstrom2": 75.2, "formula": "Er14Ga38Pt39Sb32", "electron_barrier_eV": 0.32, "hole_barrier_eV": 0.22, "interface_energy_J_per_m2": 0.24, "rough_electron_barriers_at_the_semiconductors_upper_and_lower_faces_from_the_field_in_its_middle_eV": [0.1, 0.54], "depth_of_the_deepest_atom_whose_bonding_differs_from_the_bulks_angstrom": 4.6, "k_mesh": [4, 4, 1], "largest_force_eV_per_angstrom": 0.073, "relaxation_settled": true, "thickest_mixed_layer_angstrom": 2.8, "contact_atoms": 53, "contact_atoms_over_3.6_angstrom_from_the_semiconductors": 26, "structure_from_the_learned_potential": {"lattice_angstrom": [[8.672, 0.0, 0.0], [0.0, 8.672, 0.0], [-4.333, 2.175, 38.09]], "species": ["Pt", "Pt", "Pt", "Pt", "Pt", "Pt", "Er", "Er", "Pt", "Pt", "Pt", "Ga", "Ga", "Er", "Er", "Ga", "Ga", "Pt", "Pt", "Pt", "Pt", "Sb", "Sb", "Sb", "Sb", "Ga", "Ga", "Ga", "Ga", "Sb", "Sb", "Sb", "Sb", "Ga", "Ga", "Ga", "Ga", "Sb", "Sb", "Sb", "Sb", "Ga", "Ga", "Ga", "Ga", "Sb", "Sb", "Sb", "Sb", "Ga", "Ga", "Ga", "Ga", "Sb", "Sb", "Sb", "Sb", "Ga", "Ga", "Ga", "Ga", "Sb", "Sb", "Sb", "Sb", "Ga", "Ga", "Ga", "Ga", "Sb", "Sb", "Sb", "Sb", "Ga", "Ga", "Ga", "Ga", "Sb", "Sb", "Sb", "Sb", "Ga", "Ga", "Ga", "Ga", "Ga", "Ga", "Er", "Er", "Pt", "Pt", "Pt", "Pt", "Pt", "Pt", "Pt", "Pt", "Er", "Er", "Pt", "Pt", "Pt", "Pt", "Pt", "Pt", "Er", "Er", "Pt", "Pt", "Pt", "Pt", "Pt", "Pt", "Er", "Er", "Pt", "Pt", "Pt", "Pt", "Pt", "Pt", "Er", "Er"], "cartesian_positions_angstrom": [[6.536, 4.336, -15.44], [2.181, 4.332, -15.422], [4.356, 0.067, -15.279], [0.023, 0.123, -15.23], [6.561, 7.072, -14.469], [2.164, 7.058, -14.459], [0.009, 2.733, -14.223], [4.362, 2.811, -14.198], [2.264, 0.918, -13.574], [6.431, 0.919, -13.549], [0.05, 5.457, -13.506], [6.324, 5.04, -13.049], [2.442, 5.013, -13.017], [4.351, 7.502, -12.597], [0.022, 8.028, -12.399], [6.712, 2.471, -11.65], [1.82, 2.35, -11.633], [4.417, 4.566, -11.536], [4.294, 1.559, -11.409], [-0.007, 4.016, -11.092], [8.568, 1.239, -10.268], [6.155, -0.068, -10.029], [2.442, -0.102, -10.011], [6.487, 5.435, -10.031], [2.233, 5.308, -10.0], [4.115, 3.125, -9.481], [8.648, 4.143, -8.603], [0.042, 8.536, -8.276], [4.322, 8.466, -7.962], [4.337, 6.112, -6.901], [4.332, 2.222, -6.954], [0.001, 6.32, -6.916], [0.001, 2.116, -6.871], [6.504, 2.168, -5.366], [6.504, 6.504, -5.366], [2.168, 2.168, -5.366], [2.168, 6.504, -5.366], [6.504, 4.336, -3.833], [6.504, 8.672, -3.833], [2.168, 4.336, -3.833], [2.168, 8.672, -3.833], [0.0, 0.0, -2.3], [0.0, 4.336, -2.3], [4.336, 0.0, -2.3], [4.336, 4.336, -2.3], [0.0, 2.168, -0.766], [0.0, 6.504, -0.766], [4.336, 2.168, -0.766], [4.336, 6.504, -0.766], [2.168, 6.504, 0.766], [2.168, 2.168, 0.766], [6.504, 6.504, 0.766], [6.504, 2.168, 0.766], [2.168, 8.672, 2.3], [2.168, 4.336, 2.3], [6.504, 8.672, 2.3], [6.504, 4.336, 2.3], [4.336, 4.336, 3.833], [4.336, 0.0, 3.833], [0.0, 4.336, 3.833], [0.0, 0.0, 3.833], [4.336, 6.504, 5.366], [4.336, 2.168, 5.366], [0.0, 6.504, 5.366], [0.0, 2.168, 5.366], [6.504, 2.127, 6.909], [6.504, 6.54, 6.882], [2.167, 2.127, 6.909], [2.168, 6.54, 6.882], [2.166, 4.356, 8.356], [6.504, 4.356, 8.356], [2.168, 8.643, 8.528], [6.504, 8.643, 8.527], [-0.002, 4.443, 9.839], [4.335, 4.441, 9.837], [4.336, 8.587, 10.097], [0.0, 8.588, 10.098], [0.018, 2.33, 11.445], [4.354, 2.33, 11.444], [4.329, 6.331, 11.692], [8.666, 6.334, 11.694], [2.19, 2.25, 13.107], [6.524, 2.25, 13.108], [0.019, 0.068, 13.281], [4.356, 0.06, 13.275], [2.188, 6.516, 13.758], [6.524, 6.516, 13.757], [0.018, 4.376, 14.328], [4.354, 4.377, 14.33], [2.187, 0.178, 14.472], [6.524, 0.178, 14.473], [0.023, 7.121, 15.332], [4.359, 7.118, 15.327], [2.183, 2.907, 15.478], [6.526, 2.907, 15.479], [2.19, 5.492, 16.18], [6.528, 5.492, 16.18], [4.356, 1.172, 16.309], [0.02, 1.162, 16.341], [0.022, 3.837, 17.167], [4.358, 3.836, 17.169], [2.195, 8.131, 17.229], [6.524, 8.131, 17.231], [2.189, 2.1, 18.145], [6.524, 2.1, 18.146], [0.023, 6.433, 18.17], [4.359, 6.43, 18.169], [2.188, 4.732, 19.049], [6.53, 4.732, 19.046], [0.022, 0.39, 19.099], [4.36, 0.407, 19.034], [2.184, 7.361, 19.964], [6.536, 7.359, 19.969], [0.022, 3.034, 19.989], [4.358, 3.027, 20.0], [2.184, 1.316, 20.876], [6.537, 1.316, 20.88], [0.023, 5.638, 20.984], [4.361, 5.627, 20.954], [2.181, 3.932, 21.856], [6.534, 3.938, 21.846], [0.024, 8.266, 21.903], [4.362, 8.302, 21.767]]}, "structure_relaxed_in_r2scan": {"lattice_angstrom": [[8.672, 0.0, 0.0], [0.0, 8.672, 0.0], [-4.322, 2.101, 38.009]], "species": ["Pt", "Pt", "Pt", "Pt", "Pt", "Pt", "Er", "Er", "Pt", "Pt", "Pt", "Ga", "Ga", "Er", "Er", "Ga", "Ga", "Pt", "Pt", "Pt", "Pt", "Sb", "Sb", "Sb", "Sb", "Ga", "Ga", "Ga", "Ga", "Sb", "Sb", "Sb", "Sb", "Ga", "Ga", "Ga", "Ga", "Sb", "Sb", "Sb", "Sb", "Ga", "Ga", "Ga", "Ga", "Sb", "Sb", "Sb", "Sb", "Ga", "Ga", "Ga", "Ga", "Sb", "Sb", "Sb", "Sb", "Ga", "Ga", "Ga", "Ga", "Sb", "Sb", "Sb", "Sb", "Ga", "Ga", "Ga", "Ga", "Sb", "Sb", "Sb", "Sb", "Ga", "Ga", "Ga", "Ga", "Sb", "Sb", "Sb", "Sb", "Ga", "Ga", "Ga", "Ga", "Ga", "Ga", "Er", "Er", "Pt", "Pt", "Pt", "Pt", "Pt", "Pt", "Pt", "Pt", "Er", "Er", "Pt", "Pt", "Pt", "Pt", "Pt", "Pt", "Er", "Er", "Pt", "Pt", "Pt", "Pt", "Pt", "Pt", "Er", "Er", "Pt", "Pt", "Pt", "Pt", "Pt", "Pt", "Er", "Er"], "cartesian_positions_angstrom": [[6.522, 4.429, -15.385], [2.173, 4.424, -15.383], [4.342, 0.131, -15.285], [0.006, 0.188, -15.217], [6.539, 7.117, -14.459], [2.159, 7.117, -14.46], [0.003, 2.78, -14.292], [4.349, 2.836, -14.278], [2.254, 0.986, -13.56], [6.419, 0.975, -13.538], [0.054, 5.483, -13.438], [6.306, 5.109, -13.016], [2.469, 5.095, -13.022], [4.34, 7.617, -12.676], [0.012, 8.108, -12.509], [6.709, 2.45, -11.594], [1.795, 2.33, -11.581], [4.386, 4.697, -11.534], [4.279, 1.64, -11.49], [-0.039, 3.949, -11.055], [8.552, 1.156, -10.248], [6.15, -0.12, -10.137], [2.423, -0.2, -10.087], [6.498, 5.349, -10.032], [2.183, 5.209, -10.021], [4.162, 3.168, -9.499], [8.65, 4.105, -8.558], [0.133, 8.5, -8.258], [4.341, 8.466, -8.056], [4.338, 6.119, -6.91], [4.334, 2.226, -6.977], [-0.002, 6.289, -6.901], [0.003, 2.084, -6.865], [6.504, 2.168, -5.366], [6.504, 6.504, -5.366], [2.168, 2.168, -5.366], [2.168, 6.504, -5.366], [6.504, 4.336, -3.833], [6.504, 8.672, -3.833], [2.168, 4.336, -3.833], [2.168, 8.672, -3.833], [0.0, 0.0, -2.3], [0.0, 4.336, -2.3], [4.336, 0.0, -2.3], [4.336, 4.336, -2.3], [0.0, 2.168, -0.766], [0.0, 6.504, -0.766], [4.336, 2.168, -0.766], [4.336, 6.504, -0.766], [2.168, 6.504, 0.766], [2.168, 2.168, 0.766], [6.504, 6.504, 0.766], [6.504, 2.168, 0.766], [2.168, 8.672, 2.3], [2.168, 4.336, 2.3], [6.504, 8.672, 2.3], [6.504, 4.336, 2.3], [4.336, 4.336, 3.833], [4.336, 0.0, 3.833], [0.0, 4.336, 3.833], [0.0, 0.0, 3.833], [4.336, 6.504, 5.366], [4.336, 2.168, 5.366], [0.0, 6.504, 5.366], [0.0, 2.168, 5.366], [6.504, 2.11, 6.918], [6.505, 6.528, 6.883], [2.168, 2.111, 6.917], [2.168, 6.528, 6.882], [2.17, 4.342, 8.349], [6.504, 4.343, 8.35], [2.167, 8.624, 8.528], [6.506, 8.623, 8.529], [0.002, 4.476, 9.832], [4.337, 4.472, 9.837], [4.335, 8.563, 10.11], [0.001, 8.572, 10.117], [0.012, 2.327, 11.436], [4.348, 2.315, 11.43], [4.339, 6.316, 11.76], [8.676, 6.316, 11.758], [2.189, 2.29, 13.105], [6.516, 2.292, 13.104], [0.026, 0.076, 13.381], [4.363, 0.072, 13.38], [2.188, 6.545, 13.895], [6.526, 6.546, 13.894], [0.021, 4.42, 14.46], [4.358, 4.426, 14.476], [2.192, 0.244, 14.54], [6.532, 0.244, 14.538], [0.024, 7.16, 15.453], [4.36, 7.162, 15.458], [2.189, 2.911, 15.472], [6.529, 2.91, 15.472], [2.192, 5.489, 16.24], [6.527, 5.488, 16.239], [4.361, 1.197, 16.411], [0.024, 1.188, 16.428], [0.024, 3.851, 17.182], [4.359, 3.852, 17.204], [2.197, 8.137, 17.248], [6.525, 8.135, 17.247], [2.191, 2.103, 18.145], [6.529, 2.102, 18.145], [0.025, 6.446, 18.211], [4.359, 6.442, 18.219], [2.185, 4.734, 19.048], [6.532, 4.734, 19.039], [0.024, 0.404, 19.092], [4.362, 0.407, 19.051], [2.183, 7.364, 19.965], [6.538, 7.362, 19.964], [0.023, 3.035, 19.964], [4.358, 3.026, 19.985], [2.186, 1.319, 20.857], [6.532, 1.319, 20.86], [0.024, 5.65, 20.946], [4.361, 5.628, 20.94], [2.179, 3.945, 21.808], [6.541, 3.946, 21.793], [0.025, 8.273, 21.814], [4.361, 8.299, 21.75]]}}, {"contact_face": "(100)", "contact_strains_percent": [6.6, 6.6], "area_angstrom2": 37.6, "formula": "Er8Ga16Pt21Sb16", "electron_barrier_eV": 0.52, "hole_barrier_eV": 0.02, "interface_energy_J_per_m2": 0.34, "k_mesh": [4, 4, 1], "largest_force_eV_per_angstrom": 0.085, "relaxation_settled": true, "thickest_mixed_layer_angstrom": 2.4, "contact_atoms": 29, "contact_atoms_over_3.6_angstrom_from_the_semiconductors": 17, "structure_from_the_learned_potential": {"lattice_angstrom": [[4.336, 4.336, 0.0], [-4.336, 4.336, 0.0], [-0.051, 1.78, 39.121]], "species": ["Pt", "Pt", "Pt", "Pt", "Pt", "Pt", "Er", "Er", "Pt", "Sb", "Sb", "Ga", "Ga", "Sb", "Sb", "Ga", "Ga", "Sb", "Sb", "Ga", "Ga", "Sb", "Sb", "Ga", "Ga", "Sb", "Sb", "Ga", "Ga", "Sb", "Sb", "Ga", "Ga", "Sb", "Sb", "Ga", "Ga", "Sb", "Sb", "Ga", "Pt", "Er", "Er", "Pt", "Ga", "Pt", "Pt", "Pt", "Pt", "Pt", "Pt", "Er", "Er", "Pt", "Pt", "Pt", "Pt", "Pt", "Pt", "Er", "Er"], "cartesian_positions_angstrom": [[0.005, 4.352, -17.534], [2.187, 2.177, -17.516], [-2.169, 2.176, -17.515], [0.005, -0.001, -17.481], [0.007, 6.519, -15.7], [0.006, 2.167, -15.714], [-2.016, 4.344, -15.506], [2.022, 4.34, -15.504], [0.004, 0.008, -13.951], [0.001, 2.457, -13.102], [-0.0, 6.231, -13.094], [2.166, 2.171, -11.54], [-2.167, 2.172, -11.543], [-2.209, 4.339, -9.978], [2.214, 4.34, -9.978], [0.002, 4.339, -8.485], [-4.334, 4.339, -8.404], [0.001, 2.189, -6.902], [0.0, 6.489, -6.902], [-2.168, 2.168, -5.366], [2.168, 2.168, -5.366], [-2.168, 4.336, -3.833], [2.168, 4.336, -3.833], [0.0, 0.0, -2.3], [0.0, 4.336, -2.3], [0.0, 2.168, -0.766], [0.0, 6.504, -0.766], [-2.168, 2.168, 0.766], [2.168, 2.168, 0.766], [-2.168, 4.336, 2.3], [2.168, 4.336, 2.3], [0.0, 0.0, 3.833], [0.0, 4.336, 3.833], [0.0, 2.168, 5.366], [0.0, 6.504, 5.366], [-2.168, 2.15, 6.913], [2.167, 2.136, 6.909], [1.983, 4.311, 8.49], [-1.971, 4.318, 8.51], [-0.001, 8.54, 9.672], [0.022, 4.185, 10.292], [2.06, 6.078, 11.64], [-2.171, 6.135, 11.638], [-0.041, 8.293, 11.992], [-0.054, 3.942, 12.712], [-0.045, 1.682, 13.782], [-0.049, 6.232, 13.797], [-2.311, 3.958, 13.808], [2.22, 3.955, 13.811], [-0.047, 8.293, 15.909], [-0.047, 3.964, 15.741], [-2.217, 6.123, 15.793], [2.122, 6.125, 15.79], [-0.046, 6.086, 17.733], [-0.047, 1.828, 17.717], [2.082, 3.958, 17.728], [-2.173, 3.958, 17.728], [-0.045, 8.278, 19.627], [-0.045, 3.965, 19.681], [-2.242, 6.122, 19.659], [2.147, 6.123, 19.659]]}, "structure_relaxed_in_r2scan": {"lattice_angstrom": [[4.336, 4.336, 0.0], [-4.336, 4.336, 0.0], [-0.059, 1.759, 38.693]], "species": ["Pt", "Pt", "Pt", "Pt", "Pt", "Pt", "Er", "Er", "Pt", "Sb", "Sb", "Ga", "Ga", "Sb", "Sb", "Ga", "Ga", "Sb", "Sb", "Ga", "Ga", "Sb", "Sb", "Ga", "Ga", "Sb", "Sb", "Ga", "Ga", "Sb", "Sb", "Ga", "Ga", "Sb", "Sb", "Ga", "Ga", "Sb", "Sb", "Ga", "Pt", "Er", "Er", "Pt", "Ga", "Pt", "Pt", "Pt", "Pt", "Pt", "Pt", "Er", "Er", "Pt", "Pt", "Pt", "Pt", "Pt", "Pt", "Er", "Er"], "cartesian_positions_angstrom": [[0.002, 4.374, -17.385], [2.216, 2.166, -17.401], [-2.211, 2.166, -17.402], [0.002, -0.039, -17.384], [0.003, 6.494, -15.563], [0.003, 2.172, -15.647], [-2.089, 4.335, -15.486], [2.093, 4.335, -15.486], [0.002, -0.004, -13.79], [-0.0, 2.508, -13.071], [0.0, 6.17, -12.996], [2.147, 2.179, -11.483], [-2.147, 2.179, -11.483], [-2.225, 4.344, -9.931], [2.226, 4.345, -9.931], [0.0, 4.345, -8.465], [-4.335, 4.337, -8.356], [-0.0, 2.198, -6.891], [0.0, 6.483, -6.885], [-2.168, 2.168, -5.366], [2.168, 2.168, -5.366], [-2.168, 4.336, -3.833], [2.168, 4.336, -3.833], [0.0, 0.0, -2.3], [0.0, 4.336, -2.3], [0.0, 2.168, -0.766], [0.0, 6.504, -0.766], [-2.168, 2.168, 0.766], [2.168, 2.168, 0.766], [-2.168, 4.336, 2.3], [2.168, 4.336, 2.3], [0.0, 0.0, 3.833], [0.0, 4.336, 3.833], [0.0, 2.168, 5.366], [0.0, 6.504, 5.366], [-2.164, 2.18, 6.896], [2.166, 2.167, 6.891], [1.991, 4.348, 8.429], [-1.971, 4.356, 8.457], [-0.002, 8.541, 9.662], [0.029, 4.218, 10.218], [2.044, 6.035, 11.725], [-2.172, 6.078, 11.721], [-0.051, 8.253, 11.966], [-0.063, 3.897, 12.638], [-0.055, 1.666, 13.724], [-0.06, 6.174, 13.74], [-2.301, 3.919, 13.752], [2.189, 3.915, 13.754], [-0.056, 8.258, 15.756], [-0.054, 3.932, 15.608], [-2.227, 6.086, 15.698], [2.113, 6.093, 15.695], [-0.055, 6.038, 17.553], [-0.057, 1.805, 17.536], [2.059, 3.922, 17.559], [-2.168, 3.921, 17.563], [-0.056, 8.247, 19.356], [-0.055, 3.923, 19.518], [-2.237, 6.09, 19.411], [2.124, 6.088, 19.412]]}}], "notes_on_the_results": {"notes": ["the chemical potentials given are in the middle of the range that the two crystals allow; the search could add or remove atoms at those, as if from a reservoir, and the interface energy includes what that gained; had the two crystals been their only source, with pure elements left over, the same cells would give about 0.9 J/m², or less if those elements reacted in turn", "at electron barriers under 0.20 eV the Fermi level is inside r²SCAN's own conduction band, whose electrons may hold the barrier up", "at hole barriers under −0.07 eV the Fermi level is inside r²SCAN's own valence band, whose holes may hold the barrier up", "in all of its cells the two crystals have mixed, so the interface isn't abrupt: the barrier there is that of the mixed layer found, and not of the contact's own crystal and face, and the interface energy includes the heat of that reaction, as far as this thin cell and short search let it go", "the calculated gap is 0.2 to 0.4 eV narrower than the measured one"]}, "run_times": ["structure search with the learned potential PET-MAD, 4 runs (61 to 140 atoms): 494 to 931 s each on 16 vCPUs (AMD EPYC).", "r²SCAN relaxation in our DFT code, 3 runs (61 to 123 atoms): 58 to 275 s each on 16 vCPUs (AMD EPYC).", "r²SCAN single point in our DFT code (120 atoms): 492 s on 16 vCPUs (AMD EPYC).", "r²SCAN single point in our DFT code, 2 runs (61 to 123 atoms): 54 to 275 s each on 16 vCPUs (AMD EPYC)."]}